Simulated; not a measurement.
{"formula": "Sr2CaPt7B2", "space_group": "R-3m", "property": "orbital make-up of the electronic states", "method": {"name": "r²SCAN, with Löwdin's projections of the states", "program": "our DFT code", "known_error": "In our tests on 61 crystals, our DFT code and VASP agreed within 0.05 eV on a centre and 1 point on a share nine times in ten, but another choice of orbitals often changes a share by 10 to 60% of itself, and typically moves a centre by 0.1 eV, or by 0.3 for an early metal's d and 0.7 for a metal's p."}, "notes": ["Our DFT code projects the states on free atoms' orbitals, made orthogonal by Löwdin's method, and our own script averages over energy, so counts and shares are approximate.", "A shell's centre is the mean energy of the middle 80% of its filled states, over all its element's atoms, and its marks are the means around their 10% and 90% points. Its count includes its share of the bonds, so a formally empty shell has one too.", "Energies are from the Fermi level, and states are counted down to −12 eV, or −17 for B 2p. A shell may have gaps between its marks, so its centre is a mean and needn't be a level. Weight in a distant band can pull a mark far out, and the centre too.", "Densities of states are of both spins, and are converged to about 5%, except beside narrow peaks and in dips. Those at the Fermi level are averaged over about 0.1 eV, so beside a steep edge they take in its tail.", "The rest of the states lies in shells that aren't named, such as most elements' outer s, or in no orbital, as between the atoms. Most metals' empty p shells aren't projected on, so their neighbours' counts and shares take in part of that weight.", "The empty d shells of Sr and Ca are projected on for the shares, and not for the counts.", "The d shells of Sr and Ca are wide enough to take in part of the neighbours' states, so their weight at the Fermi level can be too high.", "These states are calculated without spin–orbit coupling, which would split Pt 5d."], "structure": {"cell": {"a": 5.548, "c": 23.117}, "sites": [["Sr", "6c", 0, 0, 0.143], ["Ca", "3a", 0, 0, 0], ["Pt", "3b", 0, 0, 0.5], ["Pt", "18h", 0.1649, 0.8351, 0.3974], ["B", "6c", 0, 0, 0.3309]], "relaxed_in": "r²SCAN", "starting_structure": "a calculated one from the Open Quantum Materials Database"}, "values": {"filled_shells": {"Pt 5d": {"electrons_per_atom": 9.1, "centre_eV": -3.59, "lower_mark_eV": -6.1, "upper_mark_eV": -1.6}, "B 2p": {"electrons_per_atom": 2.6, "centre_eV": -5.37, "lower_mark_eV": -7.6, "upper_mark_eV": -1.1}}, "states_at_the_fermi_level_per_eV_per_atom": 0.17, "mean_states_per_eV_per_atom_in_ranges_from_the_fermi_level": {"−1.5 to 0 eV": 0.44, "−0.3 to 0 eV": 0.18, "0 to 0.3 eV": 0.18, "0 to 1.5 eV": 0.32}, "shares_at_the_fermi_level_percent": {"Pt 5d": 39, "Sr 4d": 16, "B 2p": 15, "Ca 3d": 4, "the rest": 26}, "states_at_the_fermi_level_per_eV_per_atom_of_its_element": {"Sr 4d": 0.16, "Ca 3d": 0.071, "Pt 5d": 0.11, "B 2p": 0.15}}, "ground_state": {"method": "r²SCAN", "program": "our DFT code", "energy_above_hull_meV_per_atom": 0, "magnetic_order": "none"}, "notes_on_the_results": {"notes": ["Within 1.5 eV of the Fermi level the density of states, per eV and atom and averaged over about 0.1 eV, is highest (0.64) at −1.45 eV. Within 1.5 eV of the Fermi level it is lowest (0.15) at −0.05 eV."]}, "run_times": {"this_property": ["Our DFT code, r²SCAN single point with density of states, 2 runs (12 atoms, 8×8×8 k-mesh, 14×14×14 k-mesh for the density of states): 31 to 35 s each on 16 vCPUs (AMD EPYC).", "Of these, the runs added for the analysis of the shells (methods run: r²SCAN) used 9.3 vCPU-minutes.", "Of these, the runs added for the analysis of the Fermi level (methods run: r²SCAN) used 8.3 vCPU-minutes.", "A calculation may also rest on runs that weren't added for it."]}}